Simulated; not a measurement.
{"property": "migration barrier of a dopant or an impurity", "host": "TiO2", "host_structure": "rutile", "guest": "C", "defect": "interstitial C", "charge": 4, "unpaired_electrons": 0, "choice_of_charge": "A rough first look in r²SCAN tried the charges +4, +2, 0 and −2, and set aside +2, for which it had no lowest form that held its carriers. This one was taken as the lowest of the rest over part of the gap. It needn't be the stable one at a given Fermi level.", "definition": "The highest point of the lowest path that was found on which the guest can travel without end in at least one direction, counted from the defect's lowest form (a form is a relaxed local minimum), at a fixed charge and spin. As for diffusion in equilibrium, the path needn't pass through that form, though a guest that starts there has to get out of it first. The guest may take a host atom's site while that atom stays beside it (within 3.3 Å for the lowest form, unless the path has a lower one, and about 4.5 Å on the way, or 0.3 Å more in the larger cell). It leaves out the energy to form the defect, and any trapping at others.", "method": "Plane-wave PAW DFT in our DFT code, on the host's r²SCAN lattice, with the supercell fixed and all atoms free. Forms were relaxed from many starts and joined by climbing-image elastic bands, in r²SCAN at 420 eV, in 72 sites with one mean-value k-point. The search then went on from its low forms and hops in 270 sites with one mean-value k-point. In all it took 117 relaxations and 96 bands in r²SCAN. r²SCAN's barrier is from single points on the deciding structures, at 520 eV with 2×2×2 k-points. HSE06's adds to each of those the change from r²SCAN to HSE06 in the 72-site cell, where both relaxed the forms and the bands. HSE06 had no search of its own. The barrier has no spin polarisation. Single points at 420 eV, with the searches' k-points, then tested the lowest form and the highest saddle against r²SCAN's triplet and, if that lay under 2.5 eV above, against a start with opposite spins. Warnings about magnetism can come from those. A charged cell has a uniform background, and no correction, which would nearly cancel in a barrier. There is no zero-point, thermal, spin–orbit or added dispersion term.", "known_errors": "Against measured barriers of interstitials, r²SCAN missed 13 in covalent semiconductors, mostly silicon, by 0.11 eV on average (at worst 0.75 too low); 5 of H, Li and He in TiO₂, SnO₂ and In₂O₃ by 0.42 eV on average (at worst 1.15 too low); and 10 loosely measured ones, most in nitrides, by 0.43 eV on average (at worst 1.15 too low). HSE06 did about as well. None was of a halogen or in HfO₂, ZrO₂ or Al₂O₃, and a measured barrier can include trapping or be along a harder direction. The search can miss a lower form or path. A second one, with other random starts and twice the effort, moved 3 of 97 barriers by over 0.1 eV. VASP, on the same structures, came within 0.02 eV of 18 r²SCAN barriers of closed-shell defects in hosts with a gap, on average, and 0.11 at worst.", "migration_barrier_eV": {"r2SCAN": 0.85, "HSE06": 0.87}, "r2SCAN_barrier_is_for_travel": "along [0 0 1]", "directions": {"about": "These are r²SCAN's as relaxed, and those by extent count from form A. Directions and planes are in the conventional cell, and stand for their equivalents, which together may span more dimensions than one path does. All but the lowest had a lighter search, and so are upper bounds.", "r2SCAN_barriers_by_extent_of_travel_eV": {"along [0 0 1]": 0.85, "in all three dimensions": 1.96}}, "path": {"about": "Structures and energies here are r²SCAN's as relaxed, before the final single points, and energies count from form A. A letter stands for all of a form's copies by symmetry, and a hop may be taken either way. Up to five of the lowest forms are listed, with those on the path. Other atoms than those named may lie well off their sites.", "forms": {"A": {"r2SCAN_energy_eV": 0.0, "is": "C between the sites, with a displaced Ti atom 3.1 Å from it. Nearest to the guest are 3 O at 1.29 Å."}, "B": {"r2SCAN_energy_eV": 0.1, "is": "C between the sites. Nearest to the guest are 4 O at 1.40 Å."}, "C": {"r2SCAN_energy_eV": 0.36, "is": "C between the sites. Nearest to the guest are 3 O at 1.29 Å."}, "D": {"r2SCAN_energy_eV": 0.67, "is": "C between the sites. Nearest to the guest are 4 O at 1.38 to 1.42 Å."}, "E": {"r2SCAN_energy_eV": 1.05, "is": "C between the sites, with a displaced Ti atom 2.7 Å from it. Nearest to the guest are 3 O at 1.27 to 1.34 Å."}}, "hops": [{"hop": 1, "between": ["B", "C"], "largest_moves": "O by 0.6 Å and C by 0.5 Å", "r2SCAN_energies_along_it_eV": [0.1, 0.2, 0.59, 0.44, 0.36]}, {"hop": 2, "between": ["C", "D"], "largest_moves": "C by 0.6 Å", "r2SCAN_energies_along_it_eV": [0.35, 0.48, 0.85, 0.72, 0.66], "is_the_highest": true}], "a_sequence_of_hops_that_repeats": [1, 2, 2, 1], "at_the_highest_saddle": "Nearest to the guest are 3 O at 1.33 to 1.35 Å and 1 O at 1.75 Å.", "r2SCAN_top_of_the_lowest_path_found_that_passes_through_A_as_relaxed_eV": 0.93}, "r2SCAN_as_relaxed_by_sites_in_the_supercell_eV": {"72": 0.92, "270": 0.85, "72, for the larger cell's form and saddle": 0.88}, "structures": {"about": "The cells are the host's r²SCAN ones. The atoms are those within 4.5 Å of the guest, in Å from it, as r²SCAN relaxed them. The saddle needn't lie beside the lowest form.", "space_group": "P4_2/mnm (136)", "conventional_cell_ang": [[4.597, 0.0, 0.0], [0.0, 4.597, 0.0], [0.0, 0.0, 2.953]], "supercell_ang": [[13.791, 0.0, 0.0], [0.0, 13.791, 0.0], [0.0, 0.0, 14.767]], "lowest_form": ["C 0.00 0.00 0.00", "O -0.21 -1.27 0.00", "O 0.11 0.62 -1.13", "O 0.12 0.62 1.13", "O -2.13 1.39 0.00", "O 2.28 -0.97 -1.47", "O 2.29 -0.97 1.47", "O 2.55 1.52 0.00", "Ti -1.22 2.31 1.47", "Ti -1.22 2.31 -1.47", "O -2.52 -0.98 1.46", "O -2.52 -0.98 -1.46", "Ti 3.11 -0.20 0.00", "Ti -1.19 -2.44 -1.56", "Ti -1.18 -2.44 1.57", "O -0.23 3.13 0.00", "Ti 1.27 -0.19 2.96", "Ti 1.27 -0.19 -2.96", "O -0.18 -1.49 -2.93", "O -0.18 -1.49 2.93", "Ti -3.47 -0.05 0.00", "O -2.00 1.31 2.93", "O -2.01 1.31 -2.93", "O -1.97 -3.24 0.00", "O 0.28 -3.76 1.46", "O 0.28 -3.76 -1.46", "O 2.52 1.36 2.90", "O 2.52 1.36 -2.90", "O -0.18 3.06 -2.91", "O -0.18 3.06 2.91", "O 2.60 -3.34 0.00", "O 0.31 0.78 -4.38", "O 0.31 0.78 4.38", "O 2.10 3.69 -1.47", "O 2.10 3.69 1.47"], "highest_saddle": ["C 0.00 0.00 0.00", "O -0.16 1.31 -0.13", "O 1.14 -0.69 -0.14", "O -0.75 -0.50 1.00", "O -0.88 -0.53 -1.42", "Ti -2.32 0.38 -0.19", "Ti 0.53 -2.22 1.43", "O 2.02 1.28 1.36", "Ti 0.47 -2.15 -1.73", "O 2.03 1.28 -1.65", "O -0.33 -2.91 -0.15", "Ti 3.01 0.44 -0.15", "Ti 0.65 2.70 1.44", "Ti 0.68 2.67 -1.72", "O -2.67 1.25 1.38", "O 1.38 -1.08 2.77", "O -0.34 1.69 2.79", "O -2.70 1.27 -1.72", "O -3.28 -1.10 -0.14", "Ti -1.83 0.43 2.93", "O -0.32 1.68 -3.07", "O 1.38 -1.08 -3.07", "Ti -1.68 0.33 -3.12", "O 1.39 3.49 -0.14", "O 3.68 -0.62 1.30", "Ti 2.82 0.30 2.79", "O -0.40 -2.87 2.81", "O 3.68 -0.62 -1.59", "O 1.95 -3.37 1.31", "O 1.93 -3.34 -1.60", "Ti 2.82 0.27 -3.09", "O -0.87 3.94 1.31", "O -0.41 -2.87 -3.10", "O -3.12 -1.10 2.77", "O -0.87 3.94 -1.60", "O -0.87 -0.57 4.28"]}, "warnings_in_any_run_including_those_set_aside": {"cutoff_below_recommended": "The cutoff of 420 eV is below the recommended 500 eV.", "lost_moment": "An atom or the cell lost its initial magnetic moment.", "neb_end_point": "The first end point is at least 0.253 eV higher than another geometry on the same side of the energy maximum, so the barrier from this end point is underestimated.", "no_starting_moments": "The calculation may have missed a lower-energy magnetic state."}, "run_times": ["a first look at one charge, with several r²SCAN relaxations side by side, in our DFT code (73 atoms): 266 s on 16 vCPUs (AMD EPYC).", "a stretch of the search, which is many r²SCAN relaxations and elastic bands, in our DFT code, 5 runs (73 to 271 atoms): 566 to 7,133 s each on 16 vCPUs (AMD EPYC).", "r²SCAN single point, in our DFT code, 2 runs (73 atoms): 13 to 19 s each on 16 vCPUs (AMD EPYC).", "r²SCAN single point, at the higher cutoff and on the finer mesh, in our DFT code, 3 runs (271 atoms): 337 to 356 s each on 16 vCPUs (AMD EPYC).", "relaxations in r²SCAN and then in HSE06, in our DFT code, 2 runs (73 atoms): 67 to 68 s each on 16 vCPUs (AMD EPYC).", "elastic bands in r²SCAN and then in HSE06, with their ends' relaxations, in our DFT code (73 atoms): 270 s on 16 vCPUs (AMD EPYC).", "HSE06 single point, in our DFT code (73 atoms): 45 s on 16 vCPUs (AMD EPYC).", "r²SCAN single points that test a closed shell against spin-polarised states, in our DFT code, 3 runs (73 to 271 atoms): 42 to 854 s each on 16 vCPUs (AMD EPYC)."]}